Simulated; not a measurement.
{"formula": "RbPbF3", "space_group": "Pm-3m", "property": "Seebeck coefficient against doping and temperature", "of": {"carriers": "electrons"}, "method": {"name": "Boltzmann equation at a constant relaxation time, on r²SCAN's bands with spin–orbit coupling", "program": "The DFT code and BoltzTraP2 26.3.1", "known_error": "In our only tests with gaps over 1 eV in r²SCAN, on three oxides and TiCoSb, whose gaps reach 2.2 eV, it fell short of all 14 measured coefficients, typically by a third."}, "notes": ["BoltzTraP2 interpolated the bands from 45 k-points that symmetry leaves distinct, and misses further points near the edges by about 1 meV.", "Each mass is that of one parabolic band with as many electrons and the same conductivity or Seebeck coefficient.", "While one sign of carrier conducts, the coefficient depends on how the relaxation time changes with energy, and not on its length. The second set of values has scattering in proportion to the density of states, which in doped crystals missed measurements by more, nearly always falling short, and sometimes had the wrong sign.", "The highest power factor is sought among the dopings of 10¹⁷ to 10²¹ per cm³ that give the coefficient the carriers' own sign, and leave the Fermi level within 0.5 eV of the gap.", "Doping only moves the Fermi level in the static crystal's bands, which is crude at 10²¹ per cm³. Phonon drag and polarons are left out, and whether the crystal can be so doped or so heated isn't calculated.", "The remaining notes are on the crystal's structure and ground state.", "A real form can lie above another if it is made at high pressure or temperature. DFT can also misrank two forms, as r²SCAN puts rutile above anatase, and hcp Co above bcc.", "Without spin–orbit coupling, the gap in r²SCAN of a halide of Tl or Pb is typically about 10% too narrow.", "With spin–orbit coupling a gap in r²SCAN is usually too narrow, so it needn't be nearer the real one than the gap without."], "caution": "Some of these results are doubtful; see the notes after them.", "structure": {"cell": {"a": 4.797}, "sites": [["Rb", "1a", 0, 0, 0], ["Pb", "1b", 0.5, 0.5, 0.5], ["F", "3c", 0, 0.5, 0.5]], "relaxed_in": "r²SCAN", "starting_structure": "a calculated one from the Materials Project"}, "values": {"net_doping_per_cm3": [1e+18, 1e+19, 1e+20, 1e+21], "seebeck_coefficient_microvolt_per_K": {"300 K": [-382, -194, -61, null], "600 K": [-476, -281, -116, null], "900 K": [-534, -338, -160, null]}, "seebeck_coefficient_with_scattering_by_density_of_states_microvolt_per_K": {"300 K": [-329, -147, -31, null], "600 K": [-418, -225, -67, null], "900 K": [-471, -275, -101, null]}, "conductivity_over_relaxation_time_1e18_per_ohm_m_s": {"300 K": [0.064, 0.63, 5.5, null], "600 K": [0.059, 0.58, 5.2, null], "900 K": [0.054, 0.54, 5.0, null]}, "fermi_level_above_the_conduction_band_bottom_eV": {"300 K": [-0.05, 0.02, 0.17, null], "600 K": [-0.16, -0.03, 0.15, null], "900 K": [-0.29, -0.1, 0.12, null]}, "conductivity_mass_in_electron_masses": {"300 K": [0.44, 0.45, 0.51, null], "600 K": [0.48, 0.49, 0.54, null], "900 K": [0.52, 0.53, 0.57, null]}, "seebeck_mass_in_electron_masses": {"300 K": [0.42, 0.42, 0.45, null], "600 K": [0.44, 0.44, 0.46, null], "900 K": [0.46, 0.46, 0.48, null]}, "highest_power_factor_over_relaxation_time_1e10_W_per_m_K2_s": {"300 K": 2.6, "600 K": 7.1, "900 K": 13}, "doping_at_that_power_factor_per_cm3": {"300 K": 2e+19, "600 K": 7e+19, "900 K": 2e+20}, "seebeck_coefficient_at_that_power_factor_microvolt_per_K": {"300 K": -134, "600 K": -134, "900 K": -131}, "gap_of_these_bands_eV": 2.14}, "ground_state": {"method": "r²SCAN", "program": "dft", "energy_above_hull_meV_per_atom": 68, "magnetic_order": "none"}, "notes_on_the_results": {"notes": ["The bands have a gap of 2.14 eV, against a gap of 3.34 eV without spin–orbit coupling.", "Within 0.3 eV of their bottom, the conduction bands have minima at R (one valley). Valleys with a barrier of under 15 meV between them count as one.", "A null Seebeck coefficient at one doping is where the Fermi level would lie over 0.5 eV beyond the gap, which wasn't calculated.", "The remaining notes are on the crystal's structure and ground state.", "The crystal lies 68 meV per atom above another structure of this formula, one built by analogy with a form of CsSnF₃, in space group Pnma."]}, "run_times": {"this_property": ["r²SCAN+SOC single point with band energies, 3 runs (5 atoms, 5×5×5 k-mesh): from 8 s (bands at 29 k-points) to 9 s (bands at 28 k-points) on 4 vCPUs, summing to 25 s.", "BoltzTraP2, band interpolation and Boltzmann transport (5 atoms, 2 bands, 45 irreducible k-points): 4 s on 4 vCPUs (AMD EPYC).", "BoltzTraP2, band interpolation and search for valleys (5 atoms, 2 bands, 45 irreducible k-points): 3 s on 4 vCPUs (AMD EPYC).", "Together these used 2.1 vCPU-minutes."]}}